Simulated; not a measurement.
{"subject": "Diffusion of one Os adatom on bare β-Si₃N₄(0001)", "series": ["Adatoms on bare β-Si₃N₄(0001), in which the adatom changes", "Os adatoms on bare faces of compounds and semiconductors, in which the substrate changes"], "substrate": "The cell has H₁₈N₆₀Si₄₅ and one adatom, in 13.16 × 13.16 Å at 120°, and is 22.8 Å high. The slab was cut from the bulk crystal, with five atomic planes. Its lowest layers are held at the bulk's places, and their cut bonds are capped with H. Its top was annealed with the learned potential PET-MAD-S 1.6, and r²SCAN+rVV10 then chose among several forms. Its lattice constants are r²SCAN+rVV10's. This is the cleaved face, whose threefold Si and twofold N atoms have states in the gap. The crystal's own narrow channels run straight through the slab, to its held back. So a structure in which the slab's atoms have moved far can count some of that gain as binding. The clean slab was relaxed in each semilocal method, also from one random shake, which found nothing lower by over 0.02 eV.", "method": {"r²SCAN+rVV10": "Plane-wave PAW in the DFT code, with a cutoff of 570 eV (the middle of a smooth one), 2 × 2 k-points centred on Γ, Gaussian smearing of 0.01 eV extrapolated to zero, and a dipole correction. Spin is collinear, with a free moment. Each site and saddle is converged to 0.03 eV/Å on DFT's own forces, and each saddle's DFT curvature along its path is negative or nearly zero, unless a doubt says otherwise. Forces had an SCF tolerance of 1e-6 eV an atom, which is looser than the default. Each energy had the default, and the program's search for lower electronic states.", "rev-vdW-DF2": "Converged in the same way in the same cell, with a cutoff of 510 eV. Its points began at r²SCAN+rVV10's, and it had no search of its own for other sites or paths.", "PBEsol": "Converged in the same way in the same cell, with a cutoff of 510 eV. Its points began at r²SCAN+rVV10's, and it had no search of its own for other sites or paths.", "HSE06+D3(BJ)": "Single points on r²SCAN+rVV10's structures, at 510 eV, with the search for lower electronic states. D3 has its published weights, under which its coefficients can jump along a path, so the barriers are HSE06's without it. Only each route's highest saddle was repeated.", "search": "The learned potential PET-MAD-S v1.6.0 and then PET-OMat-S v1.0.0, corrected to this case's 39 r²SCAN+rVV10 points, proposed the structures. From 17 unlike places it found 4 sites and traced 6 paths between sites. Exchange with the surface's atoms isn't covered. Every energy here is DFT's, but which sites a saddle joins, and the stability of each point in other directions, rest on that corrected potential. One more round let routes stop at minima beneath the surface that lie above the lowest site, and gave no clearly lower route on the corrected potential.", "left_out": "The energies have no zero-point or thermal part, and no spin–orbit coupling. The cell is neutral, and the surface has no defects but those named."}, "known_errors": ["Against 87 measured barriers on flat faces, mostly of metals, r²SCAN+rVV10's median error is 26% (0.08 eV), more often too high than too low, which misses our mark of 20%. Between cases that share an adatom or a substrate and differ by over 0.1 eV, it has the right order in 169 of 186 pairs, with a mean error of 47% of the mean difference. The measurements have errors too, and those of different laboratories sometimes differ severalfold. Only 9 of them aren't on metals (Ge(001), Si(001), TiO2(110), graphene), and there the median error is 31% (0.09 eV), or 26% in PBEsol.", "Against 26 measured adsorption energies of metal atoms, nearly all on metals, r²SCAN+rVV10's median error is 26% (0.53 eV; always guessing the measured median gives 15%), and it binds too strongly in 21. That misses our mark of 10%.", "A harder search from other starts, begun on another potential, was made for 19 random cases of this sort (4 slower ones, on the less symmetric faces above all, had not ended, and may do worse). It changed 1 of 18 barriers by over 0.03 eV (+0.12 eV), and 3 more had a value in only one of the searches. Rearranged structures are only met by chance, and it met one over 0.1 eV below the usual search's lowest in 4 of those cases. In one its lowest site was 0.1 eV (3%) lower.", "Thicker or wider slabs of this sort weren't tried with an adatom."], "meanings": "An adsorption energy is from the clean slab and the free atom, and is negative where the atom binds. A barrier for hopping is the highest saddle on the lowest route that was found from the adatom's lowest site to a copy of it, less that site's energy. A structure counts as rearranged, and not as a site, if an atom of the slab has left its place, or if the adatom lies over 2 Å below where it would touch the slab from above (by covalent radii).", "energies_eV": {"barrier for hopping, in the easiest direction": {"r²SCAN+rVV10": 2.941, "rev-vdW-DF2": 2.916, "PBEsol": 3.244, "HSE06": 2.866}, "adsorption energy": {"r²SCAN+rVV10": -6.032, "rev-vdW-DF2": -6.124, "PBEsol": -6.798, "HSE06+D3(BJ)": -5.921}}, "agreement_between_methods": ["The barrier for hopping spans 0.378 eV among these 4 methods, or 13% of their mean size.", "The adsorption energy spans 0.877 eV among these 4 methods, or 14% of their mean size.", "They agree on the sign of each energy that more than one of them gives."], "rates_per_second": {"about": "At 25, 100, 250 and 400 °C, for crossing one copy of that saddle from the site that its barrier counts from, by transition-state theory with no tunnelling or recrossing. Every method takes r²SCAN+rVV10's prefactors, which treat the adatom alone, on a held slab, as a quantum harmonic oscillator. The prefactors haven't been checked against measurements, and an error of 0.1 eV in a barrier changes a rate 49-fold at 25 °C and 5.6-fold at 400 °C.", "hopping, in the easiest direction": {"prefactor": "5.1e12, 5.1e12, 5.0e12, 5.0e12 (from vibrations of 3.2, 4.4 and 5.6 THz at the site, and 2.5 and 6.1 THz across the saddle)", "r²SCAN+rVV10": "9.9e-38, 9.6e-28, 2.3e-16, 4.8e-10", "rev-vdW-DF2": "2.6e-37, 2.1e-27, 4.1e-16, 7.4e-10", "PBEsol": "7.5e-43, 7.8e-32, 2.8e-19, 2.6e-12", "HSE06": "1.8e-36, 9.9e-27, 1.2e-15, 1.8e-9", "fastest_over_slowest": "2.5e6, 1.3e5, 4.4e3, 6.8e2"}}, "routes_in_r²SCAN+rVV10": {"barrier for hopping, in the easiest direction": "Routes of this height span the whole plane. On the corrected potential one of them has 4 moves, of 0.7, 3.0, 1.9 and 3.5 Å, and advances by (-6.6, 3.8) Å."}, "sites_and_saddles_in_r²SCAN+rVV10": {"lowest site": {"nearest_neighbours_A": "1 N at 2.03, 1 N at 2.13, 1 Si at 2.36, 1 Si at 2.44", "height_over_the_clean_slab's_outermost_atom_A": 0.29, "most_displaced_atom_of_the_slab": "N, by 0.45 Å", "adatom's_Bader_charge_e": 0.43, "adatom's_Hirshfeld_moment_muB": 1.7, "cell's_moment_muB": 2.0, "highest_filled_and_lowest_empty_level_at_the_sampled_k_points_from_the_vacuum_eV": {"r²SCAN+rVV10": [-5.61, -4.38], "HSE06+D3(BJ)": [-6.09, -3.83]}, "atoms_around_the_adatom_A": "Os 0.00 0.00 0.00; N 1.71 -0.89 -0.63; N -0.64 1.94 -0.60; Si 1.07 2.03 -0.53; Si 0.73 -2.26 -0.54; N -2.13 -1.23 -0.53; N 1.70 1.46 -2.06; Si 2.34 -0.15 -2.03; Si -3.12 0.03 -0.79; N -0.16 -2.49 -2.03; Si -1.58 2.37 -1.96; Si -1.86 -2.21 -1.94; N -2.74 1.07 -2.06; N 1.79 -1.00 -3.46; N 1.75 3.70 -0.29; N 1.77 -3.73 -0.28"}, "saddle of the hop": {"energy_over_the_lowest_site_eV": 2.941, "nearest_neighbours_A": "1 N at 1.85, 1 Si at 2.32", "height_over_the_clean_slab's_outermost_atom_A": 1.44, "most_displaced_atom_of_the_slab": "Si, by 0.30 Å", "adatom's_Bader_charge_e": 0.04, "adatom's_Hirshfeld_moment_muB": 1.94, "cell's_moment_muB": 2.0, "highest_filled_and_lowest_empty_level_at_the_sampled_k_points_from_the_vacuum_eV": {"r²SCAN+rVV10": [-5.33, -3.98], "HSE06+D3(BJ)": [-5.62, -3.38]}, "adatom's_rough_share_of_the_motion_along_the_path": 0.82, "atoms_around_the_adatom_A": "Os 0.00 0.00 0.00; N -0.17 0.31 -1.82; Si -1.15 -1.11 -1.68; N -0.20 -2.58 -1.56; Si 1.51 -2.43 -1.82; Si 0.38 1.18 -3.17; N -2.14 -1.12 -3.10; N 1.95 -1.42 -3.15; N 2.06 1.34 -3.12"}}, "clean_surface": {"band_edges_on_a_Γ_centred_3x3_mesh_from_the_vacuum_eV": {"r²SCAN+rVV10": [-6.19, -3.34], "HSE06+D3(BJ)": [-6.75, -3.02]}, "the_same_at_the_k_points_of_the_adatom's_runs,_which_can_miss_the_edges": {"r²SCAN+rVV10": [-6.19, -3.35], "HSE06+D3(BJ)": [-6.75, -3.03]}}, "free_atom": {"moment_muB": {"r²SCAN+rVV10": 4.0, "rev-vdW-DF2": 4.0, "PBEsol": 4.0, "HSE06+D3(BJ)": 4.0}}, "run_times": ["r²SCAN+rVV10 relaxation of a clean slab (123 atoms): 97 s on 16 vCPUs (AMD EPYC).", "search for sites and paths on the learned potential PET-MAD-S v1.6.0 (124 atoms): 2,774 s on 16 vCPUs (Intel Xeon).", "r²SCAN+rVV10 single points that steer the search in the DFT code, 13 runs (124 atoms): 13 to 27 s each on one H100.", "search for sites and paths on the learned potential PET-OMat-S v1.0.0, corrected to the DFT points so far, 5 runs (124 atoms): 629 to 918 s each on 16 vCPUs (AMD EPYC, Intel Xeon).", "r²SCAN+rVV10 points that settle a minimum, and its search for lower states, in the DFT code (124 atoms): 84 s on one H100.", "r²SCAN+rVV10 points that settle a saddle, and its search for lower states, in the DFT code, 2 runs (124 atoms): 51 to 76 s each on one H100.", "r²SCAN+rVV10 single point of a clean slab, with the search for lower states, in the DFT code (123 atoms): 81 s on 16 vCPUs (AMD EPYC).", "r²SCAN+rVV10 states of a free atom in the DFT code (1 atoms): 363 s on 8 vCPUs (AMD EPYC).", "r²SCAN+rVV10 single point of a clean slab, for its band edges, in the DFT code (123 atoms): 9 s on one H200.", "r²SCAN+rVV10 single points for the adatom's vibrations in the DFT code, 2 runs (124 atoms): 36 to 40 s each on one H100.", "rev-vdW-DF2 relaxation of a clean slab, 2 runs (123 atoms): 43 to 146 s each on 16 vCPUs (AMD EPYC).", "rev-vdW-DF2 single point of a clean slab, with the search for lower states, in the DFT code (123 atoms): 86 s on 16 vCPUs (AMD EPYC).", "rev-vdW-DF2 states of a free atom in the DFT code (1 atoms): 53 s on 8 vCPUs (AMD EPYC).", "rev-vdW-DF2 points that settle a minimum, and its search for lower states, in the DFT code (124 atoms): 60 s on one H100.", "rev-vdW-DF2 points that settle a saddle, and its search for lower states, in the DFT code (124 atoms): 38 s on one H100.", "PBEsol relaxation of a clean slab, 2 runs (123 atoms): 29 to 96 s each on 16 vCPUs (AMD EPYC).", "PBEsol single point of a clean slab, with the search for lower states, in the DFT code (123 atoms): 79 s on 16 vCPUs (AMD EPYC).", "PBEsol states of a free atom in the DFT code (1 atoms): 35 s on 8 vCPUs (AMD EPYC).", "PBEsol points that settle a minimum, and its search for lower states, in the DFT code (124 atoms): 32 s on one H100.", "PBEsol points that settle a saddle, and its search for lower states, in the DFT code (124 atoms): 35 s on one H100.", "HSE06+D3(BJ) single point of a clean slab, with the search for lower states, in the DFT code (123 atoms): 34 s on one H100.", "HSE06+D3(BJ) states of a free atom in the DFT code (1 atoms): 298 s on 8 vCPUs (AMD EPYC 9755).", "HSE06+D3(BJ) single point of a clean slab, for its band edges, in the DFT code (123 atoms): 9 s on one H100.", "HSE06+D3(BJ) single points, with the search for lower states, in the DFT code (124 atoms): 116 s on one H100."]}